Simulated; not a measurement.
{"formula": "Mg4Te3S", "space_group": "Pmn2_1", "property": "Seebeck coefficient against doping and temperature", "of": {"carriers": "electrons"}, "method": {"name": "Boltzmann equation at a constant relaxation time, on r²SCAN's bands with spin–orbit coupling and without rVV10", "program": "The DFT code and BoltzTraP2 26.3.1", "known_error": "In our only tests with gaps over 1 eV in r²SCAN, on three oxides and TiCoSb, whose gaps reach 2.2 eV, it fell short of all 14 measured coefficients, typically by a third. Our checks add no k-points between the lines that a note describes, so a value can occasionally be off by several times what they show, above all where many bands cross near an edge, as in a supercell."}, "notes": ["Each mass is that of one parabolic band with as many electrons and the same conductivity or Seebeck coefficient.", "The values without an axis are for grains of all orientations side by side.", "While one sign of carrier conducts, the coefficient depends on how the relaxation time changes with energy, and not on its length. The second set of values has scattering in proportion to the density of states, which in doped crystals missed measurements by more, nearly always falling short, and sometimes had the wrong sign.", "Doping only moves the Fermi level in the static crystal's bands, which is crude at 10²¹ per cm³. Phonon drag and polarons are left out, and whether the crystal can be so doped or so heated isn't calculated.", "The remaining notes are on the crystal's structure and ground state.", "The gap in r²SCAN+rVV10 is typically 20 to 30% too narrow, by our tests.", "With spin–orbit coupling a gap in r²SCAN+rVV10 is usually too narrow, so it needn't be nearer the real one than the gap without."], "caution": "The crystal's structure or ground state is in some doubt; see the notes after the results.", "structure": {"cell": {"a": 8.837, "b": 7.648, "c": 7.172}, "sites": [["Mg", "2a", 0, 0.1335, 0], ["Mg", "2a", 0, 0.8259, 0.4546], ["Mg", "4b", 0.2308, 0.6783, 0.0009], ["Te", "2a", 0, 0.1581, 0.6114], ["Te", "4b", 0.2481, 0.3301, 0.1127], ["S", "2a", 0, 0.8285, 0.1112]], "relaxed_in": "r²SCAN+rVV10", "starting_structure": "a calculated one from the Alexandria database"}, "values": {"net_doping_per_cm3": [1e+18, 1e+19, 1e+20, 1e+21], "seebeck_coefficient_microvolt_per_K": {"300 K": [-303, -128, -36, null], "600 K": [-395, -207, -86, null], "900 K": [-466, -275, -142, null]}, "seebeck_coefficient_with_scattering_by_density_of_states_microvolt_per_K": {"300 K": [-257, null, -4, null], "600 K": [-342, -155, -12, null], "900 K": [-393, -200, -36, null]}, "seebeck_coefficient_by_axis_microvolt_per_K": {"a": {"300 K": [null, null, -39, null], "600 K": [-398, -210, -96, null], "900 K": [-476, -286, -159, null]}, "b": {"300 K": [-302, -127, -34, null], "600 K": [-394, -206, -82, null], "900 K": [-462, -271, -133, null]}, "c": {"300 K": [-302, -127, -33, null], "600 K": [-394, -205, -79, null], "900 K": [-460, -269, -130, null]}}, "conductivity_over_relaxation_time_1e18_per_ohm_m_s": {"300 K": [0.12, 1.2, 9.7, null], "600 K": [0.11, 1.1, 9.1, null], "900 K": [0.1, 1.0, 8.3, null]}, "conductivity_over_relaxation_time_by_axis_1e18_per_ohm_m_s": {"a": {"300 K": [null, 1.2, 10, null], "600 K": [0.11, 1.1, 9.7, null], "900 K": [0.11, 1.0, 9.1, null]}, "b": {"300 K": [0.12, 1.1, 9.1, null], "600 K": [0.11, 1.1, 8.5, null], "900 K": [0.098, 0.95, 7.6, null]}, "c": {"300 K": [0.13, 1.2, 9.9, null], "600 K": [0.12, 1.2, 9.2, null], "900 K": [0.11, 1.0, 8.1, null]}}, "fermi_level_above_the_conduction_band_bottom_eV": {"300 K": [-0.02, 0.06, 0.3, null], "600 K": [-0.11, 0.03, 0.28, null], "900 K": [-0.22, -0.03, 0.24, null]}, "conductivity_mass_in_electron_masses": {"300 K": [0.23, 0.24, 0.29, null], "600 K": [0.25, 0.25, 0.31, null], "900 K": [0.27, 0.28, 0.34, null]}, "seebeck_mass_in_electron_masses": {"300 K": [0.22, 0.23, 0.26, null], "600 K": [0.23, 0.24, 0.33, null], "900 K": [0.27, 0.28, 0.4, null]}, "highest_power_factor_over_relaxation_time_1e10_W_per_m_K2_s": {"300 K": 6.1, "600 K": 20, "900 K": 37}, "doping_at_that_power_factor_per_cm3": {"300 K": 4e+20, "600 K": 5e+20, "900 K": 7e+20}, "seebeck_coefficient_at_that_power_factor_microvolt_per_K": {"300 K": -46, "600 K": -80, "900 K": -104}, "with_a_coefficient_of_at_least_100_microvolt_per_K": {"highest_power_factor_over_relaxation_time_1e10_W_per_m_K2_s": {"300 K": 1.9, "600 K": 5.8}, "doping_at_that_power_factor_per_cm3": {"300 K": 9e+18, "600 K": 6e+19}, "seebeck_coefficient_at_that_power_factor_microvolt_per_K": {"300 K": -133, "600 K": -101}}, "gap_of_these_bands_eV": 2.95}, "ground_state": {"method": "r²SCAN+rVV10", "program": "dft", "energy_above_hull_meV_per_atom": 28, "magnetic_order": "none"}, "notes_on_the_results": {"notes": ["The bands have a gap of 2.95 eV, against a gap of 3.13 eV without spin–orbit coupling.", "Within 0.3 eV of their bottom, the conduction bands have minima at Γ (one valley).", "The sums count the calculated bands' states within 1.2 eV of the band edges, with BoltzTraP2's limit on the Fermi function's argument (fd._FD_XMAX) set to 60. For the second set, our script finds the mean squared velocity at each energy in bins of 0.005 meV, on up to eight randomly shifted k-meshes.", "BoltzTraP2 interpolated the bands from 274 k-points that symmetry leaves distinct, and misses further points near the edges by about 1 meV. The crystal's lattice planes lie up to 8.8 Å apart, so each k-point near a band edge was put on a line of 12 across the zone, at right angles to those planes. As a check, the sums were repeated with lines of half as many, and with a Fourier series that is smoother from one line to the next, each time with other random shifts. That changes the given tables of Seebeck coefficients and conductivities by 5% or less, with a coefficient's size taken as at least 86 μV/K and at most 500. Any that it changes by over 5%, or doesn't give, is null, as is an axis's coefficient wherever its conductivity is. So is any mass or power factor that rests on one, or itself changes by over 10%, or whose best doping isn't settled.", "A Seebeck coefficient is also null where the Fermi level would lie over 0.5 eV beyond the gap, which wasn't calculated.", "The highest power factor is sought among the dopings of 10¹⁷ to 10²¹ per cm³ that give the coefficient the carriers' own sign, and leave the Fermi level within 0.5 eV of the gap. At 300, 600 and 900 K it is still rising at one of those limits. At 300 and 600 K its coefficient is under 100 μV/K in size, so the carriers' own conduction of heat would leave a poor thermoelectric.", "The remaining notes are on the crystal's structure and ground state.", "Learned potentials relaxed some other structures of this formula and put them higher, and DFT didn't calculate them, so one may still be lower."]}, "run_times": {"this_property": ["r²SCAN single point, 2 runs (16 atoms): 15 s (24 k-points) and 38 s (96 k-points) on 4 vCPUs (AMD EPYC).", "r²SCAN single point with band energies (16 atoms, 24 k-points, bands at 57 k-points): 16 s on 16 vCPUs (AMD EPYC).", "r²SCAN single point with band energies (16 atoms, 24 k-points, bands at 11 k-points): 25 s on 4 vCPUs (AMD EPYC).", "r²SCAN+SOC single point with band energies, 3 runs (16 atoms, 24 k-points): from 37 s (bands at 26 k-points) to 57 s (bands at 44 k-points) on 16 vCPUs (AMD EPYC), summing to 2.2 min.", "r²SCAN+SOC single point with band energies, 2 runs (16 atoms, 24 k-points): 4.3 min (bands at 105 k-points) and 6.4 min (bands at 104 k-points) on 16 vCPUs (Intel Xeon).", "BoltzTraP2, band interpolation and Boltzmann transport, 3 runs (16 atoms, 32 bands): from 22 s (190 irreducible k-points) to 34 s (274 irreducible k-points) on 4 vCPUs (AMD EPYC), summing to 80 s.", "BoltzTraP2, band interpolation and search for valleys (16 atoms, 32 bands, 71 irreducible k-points): 2 s on 4 vCPUs (AMD EPYC).", "Together these used 3.7 vCPU-hours."]}}